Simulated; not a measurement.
{"material": "amorphous Zr₆₃La₃₇ oxide", "family": "amorphous high-κ oxides", "design": {"base": "La", "second": "Zr", "second_percent": 63, "third": null, "third_percent": 0, "fourth": null, "fourth_percent": 0, "nitrogen": 0}, "nominal_atomic_percent": {"La": 13.14, "O": 64.48, "Zr": 22.38}, "method": "One cell of this glass, which learned potentials quenched from the melt and DFT then relaxed. One cell's values scatter about the glass's. Springs kept the hot anions from pairing. So fast a quench leaves more disorder than a real glass has, and the composition may really crystallise or unmix. VASP then calculated the cells in r²SCAN+rVV10 at one k-point, without spin. A cell counts as relaxed if no force is over 0.15 eV/Å. A learned potential proposes how the ions follow a strain or a field, and directions in which it slides are pinned. That can leave one cell's modulus a fifth too high. The moduli are Voigt's averages, an upper bound. Neighbours are counted within 1.32 times the cation's usual distance to its three nearest anions, and their means are over the cations. The mean bond length averages each kind of bond's median. The formation energy is from the elements' crystals and molecules, whose runs had their own cutoff and k-meshes, with no correction. The electrons' responses are plain r²SCAN's. The spectrum is of independent electrons on a finer mesh, with the empty bands raised by HSE06's shift. Tauc's line is fitted where α is 30,000 to 200,000 per cm, and no gap is given where it ends well below the cells' lowest transitions. The index is at 633 nm, from ε∞ in a finite field, with that spectrum's dispersion.", "check_against_measurements": {"summary": "Against measurements on dense films and bulk glasses of oxides and oxynitrides, this method's mean error, and its root-mean-square error in a change, were: density 1% low and 5% (45 cases); Young's modulus 18% low and 21% (29 cases); index 1% high and 3% (34 cases); dielectric constant κ 3% low and 37% (76 cases); Tauc gap 13% low and 23% (31 cases, and 1 with no value). Over amorphous materials of all sorts, they were 1% high and 2% for 50 bond lengths, and 1% high and 13% for 53 coordination numbers. No formation energy or thermal conductivity was compared.", "properties": {"density": {"bar": "met", "least_change_taken_as_resolved": "12%"}, "Young's modulus": {"bar": "missed, with an error in a change of 21% (23% among films), against a bar of 11% and 64% for predicting no change", "least_change_taken_as_resolved": "26%"}, "refractive index": {"bar": "missed, with an error in a change of 4.1% among films, against a bar of 3.5% and 19% for predicting no change", "least_change_taken_as_resolved": "7%"}, "dielectric constant κ": {"bar": "missed, with an error in a change of 37% (45% among films), against a bar of 15% and 90% for predicting no change", "least_change_taken_as_resolved": "57%"}, "Tauc gap": {"bar": "missed, with an error in a change of 23%, against a bar of 9% and 39% for predicting no change", "least_change_taken_as_resolved": "26%"}, "mean bond length": {"bar": "missed, with an error in a change of 2.7% among films, against a bar of 2% and 22% for predicting no change", "least_change_taken_as_resolved": "4%"}, "mean coordination number": {"bar": "missed, with an error in a change of 13% (15% among films), against a bar of 10% and 69% for predicting no change", "least_change_taken_as_resolved": "17%"}}}, "known_limit": "In the comparison with measurements, five of nine films with much La or Zr had a calculated κ of 1.6 to 1.8 times the measured one, though two of LaLuO₃ had a third too little. So a rise in κ that comes from adding either may not be real.", "atoms_in_the_cell": {"La": 14, "O": 67, "Zr": 23}, "density_g_per_cm3": 5.642, "youngs_modulus_gpa": 110.668, "mean_coordination": 6.486, "mean_bond_length_angstrom": 2.284, "formation_energy_ev_per_atom": -3.71, "static_dielectric_constant": 22.835, "refractive_index": 2.109, "tauc_gap_ev": 5.166, "bulk_modulus_gpa": 112.622, "shear_modulus_gpa": 41.411, "electronic_dielectric_constant": 4.302, "hse06_gap_between_levels_at_gamma_ev": 4.595, "failures": [], "structure_from_the_learned_potential": {"cubic_cell_side_angstrom": 11.463, "positions_angstrom": {"La": [[9.073, 2.762, 0.062], [1.297, 1.541, 0.242], [8.286, 10.108, 10.363], [1.682, 2.826, 8.476], [9.35, 6.901, 1.107], [1.729, 7.483, 0.411], [5.092, 0.842, 10.888], [5.388, 8.862, 8.485], [2.258, 10.125, 2.352], [0.896, 4.189, 3.118], [10.047, 2.833, 6.412], [1.679, 0.973, 5.108], [11.057, 10.867, 7.77], [10.939, 8.786, 4.273]], "O": [[11.152, 6.723, 11.094], [9.061, 0.625, 1.196], [9.049, 9.332, 7.868], [4.262, 5.492, 4.654], [1.606, 9.702, 7.791], [3.424, 0.6, 1.119], [10.914, 2.583, 1.562], [5.785, 3.141, 6.295], [11.114, 4.099, 7.905], [1.277, 0.546, 9.51], [8.732, 6.604, 5.774], [3.222, 2.586, 10.408], [3.662, 7.567, 7.301], [8.917, 5.27, 10.573], [6.049, 0.222, 5.501], [2.149, 6.147, 2.576], [5.24, 2.72, 1.155], [3.923, 8.244, 1.451], [11.187, 2.234, 4.373], [8.277, 1.047, 3.658], [3.531, 8.67, 4.242], [11.421, 3.464, 10.456], [7.719, 7.882, 9.59], [4.13, 4.622, 7.841], [5.907, 9.812, 10.891], [10.331, 6.573, 8.064], [5.77, 8.087, 3.325], [2.913, 5.592, 10.855], [5.152, 6.93, 9.718], [1.655, 10.065, 0.034], [7.356, 1.007, 10.634], [6.781, 10.898, 8.065], [0.969, 0.6, 2.593], [8.075, 3.195, 8.423], [7.468, 9.767, 4.376], [8.976, 7.494, 3.41], [1.913, 4.345, 6.286], [2.594, 3.221, 1.539], [9.9, 10.526, 5.761], [7.94, 4.077, 1.548], [5.957, 10.523, 2.308], [5.644, 2.708, 3.656], [1.367, 5.78, 8.692], [10.026, 10.515, 3.024], [8.244, 1.127, 6.555], [6.943, 8.426, 6.495], [1.353, 10.144, 4.962], [0.387, 1.448, 6.996], [3.825, 0.121, 3.773], [2.901, 2.847, 4.168], [8.403, 3.551, 4.803], [4.77, 5.36, 1.763], [10.87, 4.928, 5.215], [0.589, 8.517, 2.309], [4.109, 11.024, 8.987], [10.365, 5.332, 2.541], [5.765, 4.309, 10.266], [5.673, 1.85, 8.629], [3.332, 1.788, 6.782], [8.115, 9.237, 1.079], [7.066, 5.683, 3.793], [4.228, 10.17, 6.357], [1.005, 7.46, 5.836], [9.516, 0.415, 9.206], [7.124, 5.734, 8.177], [2.843, 8.241, 9.805], [6.879, 6.939, 0.703]], "Zr": [[8.13, 10.763, 2.46], [7.764, 1.275, 8.647], [6.296, 4.302, 2.506], [5.146, 10.13, 4.266], [6.894, 6.09, 10.324], [8.011, 10.433, 6.309], [10.465, 1.107, 2.855], [3.933, 4.077, 0.111], [3.9, 6.781, 3.13], [4.811, 0.547, 7.229], [3.314, 6.36, 8.926], [8.518, 7.318, 7.716], [3.931, 1.922, 2.579], [6.101, 3.95, 8.194], [2.525, 8.833, 6.128], [5.884, 8.713, 1.121], [10.836, 5.255, 9.727], [0.485, 5.744, 6.79], [7.087, 2.012, 4.942], [9.181, 5.321, 4.148], [7.311, 7.628, 4.557], [2.336, 10.221, 9.629], [3.831, 3.917, 5.756]]}}, "structure_relaxed_by_dft": {"cubic_cell_side_angstrom": 11.461, "positions_angstrom": {"La": [[9.08, 2.78, 0.076], [1.294, 1.554, 0.245], [8.285, 10.121, 10.356], [1.688, 2.815, 8.463], [9.351, 6.891, 1.099], [1.746, 7.475, 0.394], [5.105, 0.847, 10.893], [5.372, 8.865, 8.51], [2.257, 10.124, 2.345], [0.892, 4.184, 3.101], [10.062, 2.824, 6.402], [1.691, 0.972, 5.099], [11.037, 10.859, 7.755], [10.941, 8.74, 4.245]], "O": [[11.159, 6.718, 11.088], [9.056, 0.632, 1.219], [9.047, 9.342, 7.912], [4.259, 5.49, 4.645], [1.585, 9.689, 7.799], [3.428, 0.592, 1.106], [10.924, 2.582, 1.571], [5.787, 3.141, 6.297], [11.125, 4.09, 7.909], [1.279, 0.55, 9.509], [8.747, 6.638, 5.768], [3.219, 2.595, 10.397], [3.667, 7.565, 7.282], [8.916, 5.264, 10.57], [6.054, 0.22, 5.512], [2.152, 6.133, 2.554], [5.254, 2.72, 1.155], [3.913, 8.247, 1.444], [11.188, 2.227, 4.375], [8.291, 1.033, 3.682], [3.527, 8.668, 4.241], [11.395, 3.456, 10.461], [7.711, 7.878, 9.607], [4.129, 4.626, 7.832], [5.894, 9.821, 10.887], [10.321, 6.555, 8.054], [5.765, 8.085, 3.31], [2.924, 5.591, 10.839], [5.149, 6.915, 9.713], [1.629, 10.039, 0.02], [7.371, 1.018, 10.635], [6.773, 10.911, 8.071], [0.983, 0.606, 2.596], [8.089, 3.205, 8.43], [7.442, 9.763, 4.38], [8.95, 7.486, 3.399], [1.916, 4.361, 6.275], [2.598, 3.219, 1.534], [9.877, 10.461, 5.75], [7.97, 4.121, 1.585], [5.955, 10.525, 2.308], [5.65, 2.7, 3.658], [1.365, 5.788, 8.691], [10.03, 10.506, 3.028], [8.265, 1.124, 6.566], [6.944, 8.431, 6.519], [1.342, 10.137, 4.952], [0.389, 1.434, 6.988], [3.83, 0.128, 3.767], [2.907, 2.845, 4.158], [8.391, 3.554, 4.809], [4.769, 5.361, 1.759], [10.854, 4.931, 5.22], [0.593, 8.506, 2.288], [4.101, 11.033, 8.985], [10.381, 5.363, 2.558], [5.763, 4.304, 10.272], [5.685, 1.858, 8.629], [3.337, 1.797, 6.775], [8.108, 9.236, 1.074], [7.043, 5.682, 3.827], [4.202, 10.182, 6.35], [0.994, 7.461, 5.82], [9.524, 0.426, 9.21], [7.127, 5.74, 8.172], [2.88, 8.252, 9.779], [6.869, 6.923, 0.712]], "Zr": [[8.124, 10.756, 2.473], [7.772, 1.288, 8.645], [6.297, 4.315, 2.514], [5.138, 10.129, 4.278], [6.891, 6.084, 10.333], [7.995, 10.419, 6.315], [10.46, 1.09, 2.861], [3.941, 4.082, 0.108], [3.896, 6.782, 3.127], [4.815, 0.548, 7.238], [3.318, 6.346, 8.901], [8.509, 7.324, 7.723], [3.934, 1.922, 2.574], [6.101, 3.956, 8.192], [2.514, 8.827, 6.12], [5.883, 8.71, 1.121], [10.832, 5.25, 9.717], [0.482, 5.745, 6.784], [7.089, 2.013, 4.945], [9.168, 5.33, 4.152], [7.291, 7.626, 4.567], [2.326, 10.222, 9.623], [3.832, 3.912, 5.75]]}}, "run_times": ["melt and quench on the learned potential PET-MAD-S 1.6 (with VASP's single points, to correct its pressure), 4 runs (96 to 104 atoms): 6,472 to 9,981 s each on 4 vCPUs (AMD EPYC).", "r²SCAN+rVV10 relaxation in VASP, 6 runs (96 to 104 atoms): 359 to 1,430 s each on 16 vCPUs (AMD EPYC, Intel Xeon).", "r²SCAN response to a field in VASP, 4 runs (96 to 104 atoms): 2,506 to 5,222 s each on 16 vCPUs (AMD EPYC).", "r²SCAN+rVV10 force constants in VASP, 4 runs (96 to 104 atoms): 618 to 1,223 s each on 16 vCPUs (AMD EPYC, Intel Xeon).", "r²SCAN+rVV10 elastic constants in VASP, 6 runs (96 to 104 atoms): 937 to 2,438 s each on 16 vCPUs (AMD EPYC, Intel Xeon).", "HSE06 levels in VASP, 4 runs (96 to 104 atoms): 256 to 657 s each on 16 vCPUs (AMD EPYC, Intel Xeon).", "r²SCAN optical spectrum in VASP, 4 runs (96 to 104 atoms): 748 to 2,890 s each on 16 vCPUs (AMD EPYC, Intel Xeon).", "r²SCAN response to a field in VASP (again, by damped steps, as the Born charges had missed their sum rule) (101 atoms): 6,075 s on 16 vCPUs (AMD EPYC).", "melt and quench on the learned potential PET-MAD-S 1.6, 2 runs (104 atoms): 6,436 to 8,698 s each on 4 vCPUs (AMD EPYC)."]}